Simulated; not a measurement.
{"formula": "Tl3Ag(SeO4)2", "space_group": "P-3m1", "property": "effective masses", "method": {"name": "r²SCAN without spin–orbit coupling or phonons, as the bare bands' conductivity masses, averaged over each edge's carriers at 300 K", "program": "The DFT code and BoltzTraP2 26.3.1", "known_error": "We have no test on bands as narrow as its holes', whose masses depend strongly on the functional, and whose real carriers often hop as small polarons, while in our tests the electrons' masses of 12 semiconductors were 8% off HSE06's."}, "notes": ["A carrier's mass is the harmonic mean over directions.", "The distance to the next band is the least at one k-point, among the states within 0.1 eV of the edge.", "Spin–orbit coupling on its heavy atoms can change the masses markedly.", "Coordinates of k are in the reciprocal axes of the conventional cell.", "The remaining notes are on the crystal's structure and ground state.", "r²SCAN puts Cu's and Ag's filled d levels too high, so such a compound's gap is typically 0.8 to 1.5 eV too narrow, and can close."], "caution": "Some of these results are doubtful; see the notes after them.", "structure": {"cell": {"a": 5.963, "c": 7.777}, "sites": [["Tl", "1a", 0, 0, 0], ["Tl", "2d", "1/3", "2/3", 0.3308], ["Ag", "1b", 0, 0, 0.5], ["Se", "2d", "1/3", "2/3", 0.784], ["O", "2d", "1/3", "2/3", 0.9943], ["O", "6i", 0.1826, 0.8174, 0.7093]], "relaxed_in": "r²SCAN", "starting_structure": "a calculated one from the Alexandria database"}, "values": {"electron_mass_mₑ": 0.64, "electron_masses_by_direction_mₑ": {"in the ab plane": 1.0, "along c": 0.36}, "electron_density_of_states_mass_mₑ": 0.71, "effective_density_of_conduction_states_at_300_K_per_cm3": 1.5e+19, "conduction_bottom_at": "A", "distance_to_the_next_conduction_band_eV": 1.3, "hole_mass_mₑ": 7.1, "hole_masses_by_direction_mₑ": {"in the ab plane": 9.9, "along c": 4.5}, "hole_density_of_states_mass_mₑ": 21, "effective_density_of_valence_states_at_300_K_per_cm3": 2.4e+21, "valence_top_at": "near k = (0.22, 0.22, 0.5)", "distance_to_the_next_valence_band_eV": 0.0}, "ground_state": {"method": "r²SCAN", "program": "dft", "energy_above_hull_meV_per_atom": 13, "magnetic_order": "none"}, "notes_on_the_results": {"notes": ["HSE06 puts the valence top at L, so the holes' masses may differ from these."]}, "run_times": {"this_property": ["r²SCAN single point with band energies, 3 runs (14 atoms, 36 k-points): from 7 s (bands at 1 k-point) to 14 s (bands at 38 k-points) on 4 vCPUs (Intel Xeon), summing to 31 s.", "r²SCAN single point with band energies, 4 runs (14 atoms, 36 k-points): from 8 s (bands at 229 k-points) to 25 s (bands at 320 k-points) on 16 vCPUs, summing to 62 s.", "BoltzTraP2, band interpolation and Boltzmann transport (14 atoms, 6 bands, 502 irreducible k-points): 16 s on 4 vCPUs (Intel Xeon).", "Together these used 20 vCPU-minutes."]}}